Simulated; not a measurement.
{"formula": "Bi3MnS6", "space_group": "P2_1/m", "property": "magnetocrystalline anisotropy and orbital moments", "method": {"name": "r²SCAN with spin–orbit coupling, in the projected form, by second variation", "program": "dft", "known_error": "Our tests hardly cover such a crystal, and so don't give its error. r²SCAN has no unique form for spins that can tilt. On 60 random magnets with small cells, in the DFT code but with older PAW data and coarser k-meshes, the spin–orbit part in its multicollinear form, which we trust less, differed from the projected form's by a median of 21%, and had the other sign for 6. In the projected form, second variation came within 10% of self-consistent runs for 56 of the 58 of those that had both."}, "notes": ["In the calculated order, spins are opposed in all of the Mn–Mn pairs at 3.61 Å and in none at 3.94 Å. The real crystal's pattern can be another.", "With so heavy an element, second variation can be a third off a self-consistent result.", "The anisotropy is for 0 K, and includes the dipolar energy. We haven't tested the orbital moments against measurements.", "An element's sites are numbered as they come in the structure.", "The remaining notes are on the crystal's structure and ground state.", "r²SCAN can choose the wrong magnetic order, or give one to a crystal that really has none."], "caution": "Some of these results are doubtful; see the notes after them.", "values": {"anisotropy_constant_MJ_per_m3": 0.088, "anisotropy_energy_meV_per_magnetic_atom": 0.14, "easy_axis": "[201]", "hard_axis": "[3 0 −4]", "direction_is_clear_of_the_known_error": null, "orbital_moments_μB": {"spins along [201]": {"S5": 0.003}, "spins along b": {"S5": -0.003}}}, "structure": {"cell": {"a": 9.739, "b": 3.939, "c": 13.117, "beta": 100.57}, "sites": [["Bi", "2e", 0.1162, 0.25, 0.1189], ["Bi", "2e", 0.3745, 0.25, 0.8719], ["Bi", "2e", 0.654, 0.25, 0.4273], ["Mn", "2e", 0.0228, 0.25, 0.617], ["S", "2e", 0.1266, 0.25, 0.472], ["S", "2e", 0.4388, 0.25, 0.0938], ["S", "2e", 0.488, 0.25, 0.6798], ["S", "2e", 0.8242, 0.25, 0.3012], ["S", "2e", 0.8488, 0.25, 0.0406], ["S", "2e", 0.8823, 0.25, 0.7407]], "relaxed_in": "r²SCAN", "starting_structure": "a calculated one from the Alexandria database"}, "ground_state": {"method": "r²SCAN", "program": "dft", "energy_above_hull_meV_per_atom": 62, "magnetic_order": "antiferromagnetic"}, "notes_on_the_results": {"notes": ["These values may be far off, even in sign, since it is an insulator whose Mn has 4 of one spin's d orbitals, and none of the other's, over 80% full.", "Spin–orbit coupling is added to the collinear state by second variation. In r²SCAN the spin moments within atomic spheres are Mn ±3.65, S1 ±0.06, S6 ±0.03 μB. Without spin–orbit coupling, and on a rough k-mesh, the gap is about 0.7 eV.", "The easiest direction comes out as [201]. Spins along b cost 0.135 meV per magnetic atom more, and along [3 0 −4], the hardest, 0.324. The barrier between the first two is K = 0.088 MJ/m³, to within about 0.002 from the k-points and their smearing. In our tests on insulators semilocal functionals have missed by as much as this K, so which direction is easiest is in some doubt.", "In meV per magnetic atom, the energy along b less that along [201] is made of +0.169 from spin–orbit coupling in second variation and −0.034 from the dipolar fields between the atoms (without a sample's shape). Half the change in each element's spin–orbit energy is Bi +0.135, Mn +0.041, S +0.015. That splits what two elements cause together equally between them, and would add up to the first part if second order were exact.", "Orbital moments are means over a site's atoms, projected on orthogonalised (Löwdin) atomic orbitals, in second variation, and positive where parallel to the atom's spin.", "The dipolar part is summed over the spin density of the run without spin–orbit coupling. It leaves out each atom's field on itself, taking an atom to be all the points that lie nearest to it. With touching spheres as the atoms, it would be −0.031 meV per magnetic atom, in place of −0.034.", "In its projected form, r²SCAN sees the spin density only along the direction that is being tested, so a tilt of the spins away from that direction has no exchange field.", "The finest k-mesh has 240 points, with a smearing of 0.05 eV. The directions are compared by their free energies at that smearing. The PAW data and the cutoff, of 528 eV, are the defaults of the DFT code.", "The remaining notes are on the crystal's structure and ground state.", "Without a U, the gap in r²SCAN of a compound with moments on an open d shell can be several times too narrow."]}, "run_times": {"this_property": ["r²SCAN single point (20 atoms, 30 k-points, spin-polarised): 26 s on 8 vCPUs (Intel Xeon).", "NumPy and SciPy, dipolar sum over the spin density: 20 s on 8 vCPUs (Intel Xeon).", "r²SCAN single point with force-theorem magnetic anisotropy, continued from the converged state, 2 runs (20 atoms, 30 k-points, spin-polarised): 71 s and 3.5 min (240-point k-mesh for the non-self-consistent bands) on 8 vCPUs (Intel Xeon).", "Together these used 44 vCPU-minutes."]}}